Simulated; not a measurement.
{"material": "amorphous Si₆₆Mg₂₀Ge₁₄ oxide", "nominal_atomic_percent": {"Ge": 5.0, "Mg": 7.14, "O": 64.29, "Si": 23.57}, "how_its_cells_were_made": "The learned potential PET-MAD-S 1.6 cooled 6 melts of about 99 atoms (starting temperature 3700 to 4300 K) at 82 to 95 K/ps, with its pressure corrected to DFT's, to 45% of their starting temperature, and then to 300 K in a few ps. VASP, in r²SCAN+rVV10 without spin, then relaxed each glass's atoms and volume at 0 K. Springs kept the hot anions from pairing. So fast a quench leaves more disorder than a real glass has, and the composition may really crystallise or unmix.", "cells": 6, "density": {"method": "The volume that VASP's r²SCAN+rVV10 gave after the learned potential's quench.", "known_error": "It was 4% from the measured density (root mean square) in 45 oxide glasses and dense films.", "caution": "Some of these results are doubtful; see the notes after them.", "g_per_cm3": 2.63, "notes_on_the_results": {"caution": ["In cell 3, 10% of the volume lies over 2.2 Å from any atom, where another cell of this glass has 1%. Such holes can put the density, the conductivity and the dielectric constants far under a dense film's."]}}, "thermal_conductivity": {"method": "Calculated by the harmonic theory of Allen and Feldman, in r²SCAN+rVV10 without spin, by our plane-wave PAW DFT code. That relaxed each cell's atoms again at its volume, to 0.003 eV/Å, and found its force constants by perturbation theory, at 500 eV and Γ. They were interpolated to 4×4×4 wavevectors, with the long-ranged forces of the Born charges. A mode's diffusivity sums its couplings to the others by the heat flux, and we gave that sum's delta function a Gaussian's standard deviation of 1.4 to 1.5 meV, which is four spacings of the lower half of the modes. The modes have Bose–Einstein statistics, and the structure is frozen at every temperature. Anharmonicity, the long free paths of sound waves, any electrons' heat and a film's interfaces are left out.", "known_error": "It usually reads low, and it failed its check on films. For about 55 bulk oxide glasses at room temperature, it gave a median 0.8 of the measured value, and 0.65 to 1.1 for eight in ten. About a quarter of those were measured as diffusivities, which we multiplied by our own heat capacities. For 19 oxide and nitride films the median was 0.8 too, but that range was 0.5 to 1.6, and it predicted the changes between one laboratory's films no better than assuming none. In–Zn and In–Ga–Zn oxides read 0.45 to 0.75, and no oxide of Hf or Zr could be checked. Other temperatures are nearly unchecked, and the cold values can be much lower still, as Si₃N₄'s was at 100 K.", "numerical_tests": "In tests on three to fourteen oxide cells each, other k-points, a higher cutoff or HSE06 moved the value at 300 K by under 2%. Twice the atoms moved Al₂O₃'s by 2%, and SiO₂'s by −1 ± 8%. VASP's force constants, with our own sum, agreed within 3% in two cells.", "cautions": ["Some of these results are doubtful; see the notes after them."], "at_300_k_w_per_m_k": 0.855, "its_standard_error_over_the_cells": 0.02, "by_cell_at_300_k_w_per_m_k": {"1": 0.892, "2": 0.846, "3": 0.777, "4": 0.864, "5": 0.943, "6": 0.806}, "thermal_diffusivity_at_300_k_mm2_per_s": 0.462, "by_temperature_w_per_m_k": {"100 K": 0.45, "150 K": 0.614, "200 K": 0.723, "250 K": 0.799, "300 K": 0.855, "400 K": 0.929, "500 K": 0.976, "600 K": 1.01}, "notes_on_the_results": {"cautions": ["In cell 4, some interpolated modes away from Γ are imaginary, and are left out."]}}, "minimum_thermal_conductivity": {"method": "Cahill and Pohl's formula, for comparison, with the speeds of sound from Voigt's averages of VASP's r²SCAN+rVV10 elastic constants. For those a learned potential proposed how the ions follow a strain.", "known_error": "For about 75 oxides and nitrides, the value at 300 K was a median 1.0 times the measured one, and 0.7 to 1.6 for eight in ten. Such cells' Young's moduli average about a fifth under the measured ones, so the speeds are probably a tenth low.", "longitudinal_and_transverse_speeds_km_per_s": [5.57, 3.26], "at_300_k_w_per_m_k": 1.0, "at_high_temperature_w_per_m_k": 1.2}, "thermodynamics": {"method": "Our harmonic sums over the same r²SCAN+rVV10 modes of our DFT code, at constant volume.", "known_error": "They weren't checked against measurements. They leave out anharmonicity, expansion, the glass transition and the configurational entropy.", "heat_capacity_j_per_g_k": {"100 K": 0.262, "150 K": 0.407, "200 K": 0.527, "250 K": 0.624, "300 K": 0.704, "400 K": 0.823, "500 K": 0.902, "600 K": 0.955}, "vibrational_entropy_at_300_k_j_per_k_and_mole_of_atoms": 15.4, "zero_point_energy_mev_per_atom": 95.9}, "vibrations": {"method": "Our sums over the same harmonic r²SCAN+rVV10 modes and Allen–Feldman diffusivities of our DFT code, with the cells pooled. A participation ratio is 1 where all atoms share a mode's energy equally.", "known_error": "They weren't checked against measurements. In four cells of various glasses, VASP's wavenumbers agreed within about 5 cm⁻¹ (root mean square). So small a cell describes the lowest band poorly, and overstates a localised mode's participation ratio.", "columns": ["per cent of the modes", "their mean diffusivity in mm²/s", "per cent of the conductivity at 300 K", "their mean participation ratio at Γ", "per cent of the infrared intensity at Γ, by the Born charges of every cell"], "by_wavenumber_per_cm": {"0 to 100": [6.5, 0.882, 19.5, 0.44, 0.2], "100 to 200": [13.1, 0.687, 29.5, 0.46, 1.2], "200 to 300": [13.6, 0.514, 21.3, 0.45, 2.9], "300 to 400": [13.4, 0.372, 13.7, 0.45, 6.1], "400 to 500": [11.7, 0.28, 7.8, 0.42, 9.8], "500 to 600": [6.9, 0.217, 3.0, 0.3, 5.2], "600 to 700": [5.7, 0.18, 1.7, 0.26, 4.1], "700 to 800": [5.7, 0.174, 1.3, 0.21, 5.3], "800 to 900": [4.0, 0.085, 0.4, 0.12, 5.6], "900 to 1000": [5.2, 0.109, 0.4, 0.11, 19.1], "1000 to 1100": [7.1, 0.183, 0.7, 0.17, 25.1], "1100 to 1200": [5.6, 0.242, 0.6, 0.16, 12.7], "1200 to 1300": [1.5, 0.161, 0.1, 0.05, 2.5]}}, "dielectric_response": {"method": "Perturbation theory in r²SCAN+rVV10 by our DFT code, on a shifted 2×2×2 mesh, with the ions' part from the harmonic modes at Γ. One soft mode can dominate that part in a cell, so these are medians over every cell.", "known_error": "These weren't themselves checked against measurements. In 356 oxide cells both constants were a median 2% above those of a method in VASP, whose static constant erred by about 25% against measured oxides. That one was 1.6 to 1.8 times too high for five of nine films with much La or Zr, and only 0.4 to 0.6 of the four highest measured constants, those of Nb₂O₅, SrTa₂O₆, LaLuO₃ and a bismuth borate.", "electronic_dielectric_constant": 2.35, "static_dielectric_constant": 5.33, "mean_born_charges_e": {"Ge": 3.2, "Mg": 2.01, "O": -1.65, "Si": 3.21}}, "run_times": ["r²SCAN+rVV10 relaxation, perturbation theory with a field and Allen–Feldman sums in our DFT code, 6 runs (98 to 101 atoms): 373 to 934 s each on 16 vCPUs (AMD EPYC)."]}